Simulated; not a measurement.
{"property": "capture of carriers at a defect's level", "host": "monoclinic ZrO₂", "formula": "ZrO2", "space_group": "P2_1/c", "defect": "Mo on a site of Zr", "symbol": "Mo_Zr", "level": "(+2/+1)", "series": ["Capture at the levels of Mo_Zr in monoclinic ZrO₂", "Capture at the (+2/+1) level of Mo_Zr in monoclinic ZrO₂, alone and with a neighbouring defect", "Capture at the (+2/+1) level of defects on a site of Zr in monoclinic ZrO₂", "Capture at the (+2/+1) level of Mo on a cation's site, in several hosts"], "method": "Every value is calculated by DFT, and not measured, in our plane-wave PAW DFT code. Each is under its method's name: the screened hybrid HSE06; DD-r²SCAN, which is r²SCAN with a share of 1/ε∞ = 0.206 of unscreened exact exchange; the middle-range hybrid HISS; or plain r²SCAN, whose gap is too narrow. The cell has 144 sites, on r²SCAN's lattice, with one mean-value k-point and smooth cutoffs centred on 510 eV (HSE06 and HISS) and 540 eV (DD-r²SCAN and r²SCAN). Each charge's start came from a search of many sites, shapes and spins in r²SCAN and HSE06. HSE06 relaxed those starts. To find two states that a downhill path joins, one charge's structure is then given the other charge and relaxed. Each method relaxed both states at those spins, and followed each along the line through the minima, with closed shells kept unpolarised. Lower electronic states were searched for at both minima's structures, and not at the other points. The points take a looser SCF tolerance than the default, which moved a test's energy by under 0.2 meV. Where the carrier leaves its orbital on the defect, the difference of the two curves is extended as a straight line. Levels have Kumagai and Oba's correction (Phys. Rev. B 89, 195205), and count from that method's own band edges. The ions beyond the cell are added, as a second vibration that a point charge displaces, to the relaxation energies, Huang–Rhys factors, light, barriers and cross-sections. Cross-sections follow Alkauskas, Yan and Van de Walle (Phys. Rev. B 90, 075202), on each method's anharmonic curves. All take HSE06's electron–phonon coupling with the bands within 26 meV of the edge, uncorrected for the cell's charge, and a point charge's Sommerfeld factor at HSE06's harmonic mean mass. That analysis is by our own code. There is no spin–orbit coupling, dispersion term, vibrational entropy or narrowing of the gap by vibrations.", "lab_check": {"result": "This kind missed most of the marks that were set before it was compared with measurements. Only its levels passed. The figures are HSE06's, mostly for Si, Ge and GaN, and no gate oxide or silicon nitride was checked.", "levels": "Passed in HSE06 and DD-r²SCAN, and missed in the other two. 55 of 57 were found, and missed by 0.13 eV on average (10% of the gap), and by up to 0.67. DD-r²SCAN's missed by 0.13, HISS's by 0.18 and r²SCAN's by 0.28. Differences within a host missed by 0.14 eV, which is 90% of their mean size, though those over 0.2 eV had the right sign in 93% of pairs. The only three in oxides (Ga₂O₃ and ZnO) were all about 0.4 eV too shallow (34 to 71% of their depth). HSE06's gaps of GaN and AlN are 8% too narrow, and the other hybrids' 5 to 16% too wide. Oxides' gaps may be further off.", "relaxation_energies": "Missed. 20 were too large by 0.17 eV on average (53% of the measured mean), as an offset and not a factor, and the other hybrids' were larger still. In GaN about 0.07 eV of that comes from how the measured ones are defined. Changes within a host were good to 28%, and those over 0.1 eV had the right sign in 96% of pairs. Ten phonon energies were 37% too low, largely as they leave out the ions beyond the cell.", "light": "Missed. All 16 energies were too low, by 0.45 eV on average (17%; DD-r²SCAN's missed by 12% and HISS's by 11%) and by up to 1.3 in ZnO, though changes over 0.2 eV within a host all had the right sign. Ten widths in GaN were within 11% on average, but their order was unreliable.", "cross_sections": "Missed badly. 30 of 44 got a value. The 16 that release under three times their relaxation energy were off by a median factor of 10, and by up to 10⁵. The other 14 were off by a median factor of about 6,000, and by up to 10¹⁰ or more, nearly all too low, as were all 7 at attractive centres.", "barriers": "Missed. The cross-sections' own had a value for only 11, which missed by 0.02 eV on average, or as much as their size. Of the 16 classical barriers on the curves, 8 were under 0.1 eV, and the rest were 0.12 to 2.3 eV. So a high barrier or a small cross-section here doesn't show that the real capture is slow."}, "known_error": "A random sample, of 69 levels of 25 defects, was repeated in HSE06 in a cell about twice as large, at one k-point. In gaps over 2 eV the levels moved by 0.3% of the gap on average, the relaxation energies by 1.5% of their mean and the barriers by 5% of theirs. In narrower gaps those were 1.3%, 7% and 27%, the last mostly in a few cases. Cross-sections typically moved under twofold, but at worst by over 10⁵ (in Ge). By the later, fuller set of those repeats, about one in nine distances between the minima, and one in seven Huang–Rhys factors, moved by 10% or more. Searching 26 crossings in all coordinates changed their barriers by about 20% of their mean, and lowered 5 by over 0.1 eV. In a small cell, VASP's HSE06 repeated 172 sums of the two relaxation energies to 0.3% of their mean in the wider gaps, and to 0.5% in the narrower. In one more it ended in another electronic state, and was 55% higher. A barrier that rests on an extended curve is rough. Searching 47 defects again, with three times the random moves, found a state that was over 0.1 eV lower at 5 of their 154 stable charges (3%), all in oxides.", "definitions": "Q is the mass-weighted distance along the straight line from the higher charge's minimum (x = 0) to the lower's (x = 1). A charge's relaxation energy is its energy at the other's structure above its own minimum. Its phonon energy is from the cell's curvature along Q about that minimum, and its Huang–Rhys factor counts the phonons in its relaxation. A barrier on the curves is the least classical energy at which the two states meet, with the carrier at its band's edge. Tunnelling or a crossing off the line can make a real activation energy far lower, and a repulsive centre's field adds to it. Marcus's is (released − λ)²/4λ, for the mean relaxation energy λ, where the two are within twofold. A capture is inverted if it releases more than the final charge's relaxation energy. Light's energies are vertical ones, between the level and that band's edge. They're given where they lie in the gap and both charges keep the carrier on the defect, and don't show that it glows. A width is at half height, for a Gaussian. It takes one vibration along the line for all those in the cell, and so is narrower than they would give wherever soft and stiff ones both take part. A cross-section is for direct capture by many phonons alone, into one final structure, and is the coefficient over √(3kT/m), with the density-of-states mass. It leaves out capture through excited or hydrogen-like states, other vibrations, Auger capture and light, so a real one can be far larger. The carrier is taken to be in its band, though many oxides trap holes by themselves. A host's atom between the sites, with an empty site beside it, has sometimes just swung aside by about 1 Å, with its bonds whole. A small v is a vacancy.", "notes_with_values_in_HSE06_unless_they_name_another_method": ["In this host HSE06 traps a hole with no defect, about 0.18 eV from its band's edge. So a defect binds one only by as much as its level is deeper than that."], "band_gap_eV": {"HSE06": 5.29, "DD-r²SCAN": 6.01, "HISS": 6.14, "r²SCAN": 4.15}, "level_above_valence_band_eV": {"HSE06": 2.11, "DD-r²SCAN": 2.36, "HISS": 2.3, "r²SCAN": 1.6}, "distance_between_the_minima_u½Å": {"HSE06": 1.64, "DD-r²SCAN": 1.61, "HISS": 1.67, "r²SCAN": 1.43}, "longest_move_of_an_atom_Å": {"HSE06": 0.16, "DD-r²SCAN": 0.15, "HISS": 0.16, "r²SCAN": 0.13}, "part_of_each_relaxation_energy_from_ions_beyond_the_cell_eV": 0.27, "states": [{"charge": 2, "net_spin_μB": 0, "structure_in_HSE06": "One Mo lies on a 7-fold site of Zr, with 7 O at 1.81 to 2.33 Å.", "relaxation_energy_eV": {"HSE06": 0.91, "DD-r²SCAN": 0.93, "HISS": 1.0, "r²SCAN": 0.79}, "phonon_energy_meV": {"HSE06": 47, "DD-r²SCAN": 48, "HISS": 49, "r²SCAN": 48}, "Huang_Rhys_factor": {"HSE06": 17.0, "DD-r²SCAN": 17.0, "HISS": 18.0, "r²SCAN": 14.0}}, {"charge": 1, "net_spin_μB": 1, "structure_in_HSE06": "One Mo lies on a 7-fold site of Zr, with 7 O at 1.88 to 2.31 Å.", "relaxation_energy_eV": {"HSE06": 0.98, "DD-r²SCAN": 1.01, "HISS": 1.08, "r²SCAN": 0.85}, "phonon_energy_meV": {"HSE06": 46, "DD-r²SCAN": 48, "HISS": 48, "r²SCAN": 48}, "Huang_Rhys_factor": {"HSE06": 19.0, "DD-r²SCAN": 19.0, "HISS": 20.0, "r²SCAN": 15.0}}], "electron_capture": {"reaction": "Mo_Zr(+2) + e⁻ → Mo_Zr(+1)", "centre": "attractive", "energy_released_eV": {"HSE06": 3.18, "DD-r²SCAN": 3.65, "HISS": 3.83, "r²SCAN": 2.55}, "Marcus's_barrier_eV": {"HSE06": 1.33, "DD-r²SCAN": 1.87, "HISS": 1.88, "r²SCAN": 0.91}, "emitted_light_eV": {"HSE06": 2.2, "DD-r²SCAN": 2.65, "HISS": 2.75, "r²SCAN": 1.7}, "its_width_at_0_K_eV": {"HSE06": 0.57, "DD-r²SCAN": 0.58, "HISS": 0.61, "r²SCAN": 0.54}, "absorbed_light_that_frees_the_carrier_eV": {"HSE06": 4.09, "DD-r²SCAN": 4.58, "HISS": 4.83, "r²SCAN": 3.34}, "doubts_on_the_cross_section": "In HSE06 the capture releases over three times its relaxation energy, where one vibration gives far too little, and other routes usually take over. An attractive centre often captures much faster through its hydrogen-like states.", "direct_multiphonon_cross_section_at_300_K_cm²": {"HSE06": 1.2e-23, "DD-r²SCAN": "under 1e-24", "HISS": "under 1e-24", "r²SCAN": 6.3e-21}, "in_HSE06": {"coupling_eV_per_u½Å": 0.0092, "coupling_taken_at": "Mo_Zr(+1)", "Sommerfeld_factor_at_300_K": 19.0, "coefficient_at_300_K_cm³_per_s": 7.9e-17, "cross_section_cm²": {"150 K": 2.3e-24, "450 K": 1.3e-22}, "its_activation_energy_near_300_K_eV": 0.12}}, "hole_capture": {"reaction": "Mo_Zr(+1) + h⁺ → Mo_Zr(+2)", "centre": "repulsive", "energy_released_eV": {"HSE06": 2.11, "DD-r²SCAN": 2.36, "HISS": 2.3, "r²SCAN": 1.6}, "Marcus's_barrier_eV": {"HSE06": 0.36, "DD-r²SCAN": 0.5, "HISS": 0.38, "r²SCAN": 0.18}, "emitted_light_eV": {"HSE06": 1.2, "DD-r²SCAN": 1.43, "HISS": 1.31, "r²SCAN": 0.81}, "its_width_at_0_K_eV": {"HSE06": 0.52, "DD-r²SCAN": 0.53, "HISS": 0.55, "r²SCAN": 0.5}, "absorbed_light_that_frees_the_carrier_eV": {"HSE06": 3.09, "DD-r²SCAN": 3.36, "HISS": 3.39, "r²SCAN": 2.46}, "doubts_on_the_cross_section": "The coupling along the line is very weak, as it is where symmetry forbids it, so other vibrations, or a band just past the edge, may carry the capture. With the coupling at Mo_Zr(+1) instead, HSE06 gives 1.4e-24 cm².", "direct_multiphonon_cross_section_at_300_K_cm²": {"HSE06": 3e-23, "DD-r²SCAN": 1.4e-24, "HISS": 1.4e-23, "r²SCAN": 1.8e-21}, "its_range_among_the_hybrids_in_decades": 1.3, "in_HSE06": {"coupling_eV_per_u½Å": 0.0024, "coupling_taken_at": "Mo_Zr(+2)", "Sommerfeld_factor_at_300_K": 0.0033, "coefficient_at_300_K_cm³_per_s": 1.9e-16, "cross_section_cm²": {"150 K": 2e-24, "450 K": 2.3e-22}, "its_activation_energy_near_300_K_eV": 0.12}}, "agreement_between_methods": {"the_level_lies": {"in the gap's lower half": "HSE06, DD-r²SCAN, HISS and r²SCAN"}, "the_lower_barrier_on_the_curves_is": {"the hole's": "HSE06, DD-r²SCAN, HISS and r²SCAN"}, "the_electron's_capture_is": {"inverted": "HSE06, DD-r²SCAN, HISS and r²SCAN"}, "the_hole's_capture_is": {"inverted": "HSE06, DD-r²SCAN, HISS and r²SCAN"}, "range_of_λ_among_the_hybrids_as_percent_of_its_mean": 10}, "atoms_in_HSE06": {"orbital_that_takes_the_carrier": "By Löwdin's projections at x = 0.5 and one k-point, which can make like atoms differ, it has 67% on Mo1 (mostly d), 6% on O2 (mostly p) and 6% on O1 (mostly p), and 1% on the half of the atoms that is furthest from the defect.", "bonds_and_near_distances_that_change_most_Å_from_+2_to_+1": ["O3–Zr4 2.523 → 2.340", "O3–Mo1 1.926 → 2.088", "Zr3–O2 2.268 → 2.147", "Zr1–O1 2.315 → 2.219", "O2–Mo1 1.855 → 1.935", "Zr2–O4 2.375 → 2.301"], "columns": "atom | place at x = 0, in Å from the defect's middle | move to x = 1, in Å | moments at x = 0 and 1, in μB | Bader charges likewise", "nearest_atoms": ["Mo1 | 0.00 0.00 0.00 | 0.00 0.01 -0.03 | 0.00 0.81 | 2.94 2.67", "O2 | -1.47 -1.09 -0.29 | -0.04 -0.07 -0.01 | 0.00 0.03 | -1.15 -1.23", "O3 | 0.66 -1.35 1.20 | -0.02 -0.12 0.10 | 0.00 0.03 | -1.23 -1.31", "O4 | 1.47 0.97 -0.86 | 0.04 0.05 -0.07 | 0.00 0.01 | -1.25 -1.30", "O5 | -0.66 0.57 -1.84 | -0.04 0.04 0.02 | 0.00 0.01 | -1.25 -1.26", "O6 | 1.12 1.01 1.62 | 0.01 -0.04 -0.04 | 0.00 0.01 | -1.32 -1.32", "O7 | 1.13 -1.60 -1.27 | 0.00 0.01 0.02 | 0.00 0.01 | -1.34 -1.35", "Zr1 | -0.37 2.15 2.67 | -0.01 -0.02 -0.03 | 0.00 0.01 | 2.73 2.73", "Zr2 | 0.46 2.14 -2.66 | 0.01 -0.01 0.01 | 0.00 0.01 | 2.75 2.74", "Zr3 | -2.89 -2.70 0.45 | 0.03 0.03 -0.02 | 0.00 0.01 | 2.75 2.74", "Zr4 | -0.43 -3.13 2.62 | 0.03 0.02 -0.02 | 0.00 0.00 | 2.72 2.73"]}, "curves_in_HSE06": {"columns": "x | Q in u½Å | the cell's energy in eV above its own minimum, of Mo_Zr(+2) | of Mo_Zr(+1). Brackets mark a point that the curve leaves out, as one charge's electrons are changing their state there or before it, and a dash one that wasn't obtained.", "points": ["-1.72 | -2.82 | 2.632 | (5.519)", "-1.31 | -2.15 | 1.427 | 4.151", "-0.89 | -1.46 | 0.623 | 2.712", "-0.46 | -0.75 | 0.154 | 1.558", "0.00 | 0.00 | 0.000 | 0.713", "0.25 | 0.41 | 0.043 | 0.396", "0.50 | 0.82 | 0.166 | 0.174", "0.75 | 1.23 | 0.365 | 0.043", "1.00 | 1.64 | 0.637 | 0.000", "1.45 | 2.37 | 1.299 | 0.137", "1.94 | 3.18 | 2.276 | 0.601", "2.43 | 3.99 | 3.534 | 1.408", "2.94 | 4.81 | 5.128 | 2.617"]}, "host_crystal": {"primitive_cell_Å": ["5.1534 0.0000 -0.0098", "0.0000 5.2249 0.0000", "-0.8617 0.0000 5.2606"], "supercell_matrix": [[-1, -2, -1], [1, -2, 1], [-2, 1, 1]], "nearest_image_Å": 12.5, "means_over_directions_in_r²SCAN": {"optical_permittivity": 4.86, "static_permittivity": 20.1, "mean_longitudinal_optical_phonon_meV": 87}, "masses_of_one_band_and_valley_in_HSE06": {"electron": {"density_of_states": 3.1, "harmonic_mean": 1.4}, "hole": {"density_of_states": 3.3, "harmonic_mean": 2.6}}}, "run_times": ["HSE06 relaxation and search for lower electronic states in our DFT code, 3 runs (144 atoms): 23 to 32 s each on one H100.", "HSE06 in our DFT code: both charges' relaxations, the points of both curves, and the searches for lower electronic states (144 atoms): 192 s on one H100.", "HSE06 relaxation of the perfect supercell, and band edges in the primitive cell, in our DFT code (144 atoms): 16 s on one H200.", "HSE06 electron–phonon couplings with the band edges in our DFT code (144 atoms): 158 s on one H100.", "DD-r²SCAN in our DFT code: both charges' relaxations, the points of both curves, and the searches for lower electronic states (144 atoms): 249 s on one H100.", "DD-r²SCAN relaxation of the perfect supercell, and band edges in the primitive cell, in our DFT code (144 atoms): 24 s on one H200.", "HISS in our DFT code: both charges' relaxations, the points of both curves, and the searches for lower electronic states (144 atoms): 311 s on one H100.", "HISS relaxation of the perfect supercell, and band edges in the primitive cell, in our DFT code (144 atoms): 33 s on one H200.", "r²SCAN in our DFT code: both charges' relaxations, the points of both curves, and the searches for lower electronic states (144 atoms): 953 s on 32 vCPUs (Intel Xeon).", "r²SCAN relaxation of the perfect supercell, and band edges in the primitive cell, in our DFT code (144 atoms): 12 s on 32 vCPUs (AMD EPYC)."]}